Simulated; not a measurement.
{"formula": "VRh6Ga5", "space_group": "Cmmm", "property": "electric field gradients and quadrupole couplings", "method": {"name": "r²SCAN", "program": "dft", "known_error": "In our tests on 74 crystals, none a known magnet or with a U, 83 quadrupole couplings lay typically 10% from the measured ones, but small ones can be far off, and in four salts with nearly degenerate d orbitals Fe's Mössbauer splittings were mostly 1.6 to 3 times too large."}, "notes": ["The gradients are for atoms at rest. Vzz is the tensor's principal value of largest size. A coupling is the size of eQVzz/h, for the isotope's tabulated quadrupole moment Q (Stone, IAEA, INDC(NDS)-0833, 2021). A site's number counts its element's sites in the structure's order.", "The gradients are those of the magnetic state, whose order, uneven filling of the orbitals or slight distortion can give a site a gradient or an asymmetry that the structure's symmetry forbids. Where it makes a site's atoms differ, the largest is given. An NQR line leaves out the hyperfine field of that order, which would split it.", "The remaining notes are on the crystal's structure and ground state.", "r²SCAN can give a metal moments that are too large, or that the real one lacks, and can choose the wrong order."], "caution": "Some of these results are doubtful; see the notes after them.", "structure": {"cell": {"a": 4.242, "b": 12.75, "c": 6.044}, "sites": [["V", "2a", 0, 0, 0], ["Rh", "4l", 0, 0.5, 0.2582], ["Rh", "8n", 0, 0.1694, 0.2515], ["Ga", "2d", 0, 0, 0.5], ["Ga", "4i", 0, 0.339, 0], ["Ga", "4j", 0, 0.3342, 0.5]], "relaxed_in": "r²SCAN", "starting_structure": "a calculated one from the Alexandria database"}, "values": {"sites": {"V": {"Vzz_1e21_V_per_m2": -0.17, "asymmetry": 0.73, "isotope": "51V", "quadrupole_coupling_size_MHz": 0.215, "highest_NQR_line_MHz": 0.044}, "Rh1": {"Vzz_1e21_V_per_m2": 1.25, "asymmetry": 0.53}, "Rh2": {"Vzz_1e21_V_per_m2": 1.45, "asymmetry": 0.26}, "Ga1": {"Vzz_1e21_V_per_m2": -2.93, "asymmetry": 0.76, "Vzz_axis": "along c", "isotope": "69Ga", "quadrupole_coupling_size_MHz": 12.1, "highest_NQR_line_MHz": 6.61}, "Ga2": {"Vzz_1e21_V_per_m2": 1.47, "asymmetry": 0.43, "Vzz_axis": "along c", "isotope": "69Ga", "quadrupole_coupling_size_MHz": 6.06, "highest_NQR_line_MHz": 3.12}, "Ga3": {"Vzz_1e21_V_per_m2": 0.57, "asymmetry": 0.56, "Vzz_axis": "along a", "isotope": "69Ga", "quadrupole_coupling_size_MHz": 2.38, "highest_NQR_line_MHz": 1.25}}}, "ground_state": {"method": "r²SCAN", "program": "dft", "energy_above_hull_meV_per_atom": 3, "magnetic_order": "antiferromagnetic"}, "notes_on_the_results": {"notes": ["By Löwdin's projections, Ga1's p orbital along the axis of Vzz holds 0.84 electrons, and the two across it 0.71 each on average; Ga2's p orbital along the axis of Vzz holds 0.71 electrons, and the two across it 0.77 each on average; Ga3's p orbital along the axis of Vzz holds 0.73 electrons, and the two across it 0.74 each on average. These counts move charge from anions to cations, so they compare only between sites with like neighbours, and to about 0.03 electron. In our tests an imbalance of under 0.2 electron followed the gradient poorly.", "At V, Rh1 and Rh2, a coarser mesh of k-points may change the gradient by up to a quarter, or by 0.04 × 10²¹ V/m² where it is small."]}, "run_times": {"this_property": ["r²SCAN single point with electric field gradients, 2 runs (24 atoms, spin-polarised): 92 s (280 k-points) and 3.0 min (576 k-points) on 16 vCPUs (AMD EPYC).", "r²SCAN single point (24 atoms, 280 k-points, spin-polarised): 1.9 min on 16 vCPUs (Intel Xeon).", "Together these used 1.7 vCPU-hours."]}}